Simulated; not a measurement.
{"formula": "RbY(SeO3)Cl2", "space_group": "P-1", "property": "dielectric response", "method": {"name": "r²SCAN perturbation theory, at 0 K", "program": "dft", "known_error": "In our tests against measurements, in r²SCAN, electronic permittivities of main-group and closed-shell compounds were typically 4% too high (65 crystals), and static ones under 20 were 4% off (85, mostly measured at room temperature)."}, "notes": ["The indices and the reflectance, at normal incidence, hold well below the gap and above the vibrations, and the polarisability is by Clausius and Mossotti's relation. A single permittivity is a mean over directions, and the single index and the reflectance follow from the mean electronic permittivity. The principal indices are listed lowest first, and the birefringence is their spread.", "Tensors have x along a and y in the plane of a and b, and a Born tensor is that of the atom at its site's listed position, with a row for each direction of the field. An element's sites are numbered in the structure's order.", "The listed frequencies are harmonic, at Γ and transverse, with each degenerate set given once. Stability away from Γ wasn't calculated.", "The remaining notes are on the crystal's structure and ground state.", "The gap in r²SCAN is typically 20 to 30% too narrow, by our tests."], "structure": {"cell": {"a": 6.585, "b": 6.991, "c": 8.833, "alpha": 80.98, "beta": 74.71, "gamma": 88.88}, "sites": [["Rb", "2i", 0.2349, 0.2188, 0.3847], ["Y", "2i", 0.1399, 0.7529, 0.9804], ["Se", "2i", 0.3689, 0.2601, 0.9117], ["Cl", "2i", 0.1048, 0.6875, 0.2889], ["Cl", "2i", 0.2438, 0.8293, 0.6654], ["O", "2i", 0.1829, 0.0765, 0.985], ["O", "2i", 0.1858, 0.4301, 0.9708], ["O", "2i", 0.4969, 0.7592, 0.9499]], "relaxed_in": "r²SCAN", "starting_structure": "a calculated one from the Materials Cloud three-dimensional crystals database, as copied in the data set Massive Atomic Diversity"}, "values": {"static_permittivity": 7.12, "electronic_permittivity": 2.65, "ionic_permittivity": 4.47, "refractive_index": 1.63, "principal_refractive_indices": [1.587, 1.622, 1.678], "birefringence": 0.091, "reflectance_below_the_gap": 0.057, "electronic_polarisability_Å3_per_formula_unit": 16.4, "static_permittivity_tensor": [[7.9, 0.62, 0.7], [0.62, 7.93, 0.23], [0.7, 0.23, 5.54]], "electronic_permittivity_tensor": [[2.81, -0.01, 0.03], [-0.01, 2.63, -0.02], [0.03, -0.02, 2.52]], "born_charges_e": [{"site": "Rb", "mean": 1.23, "tensor": [[1.19, -0.08, -0.03], [-0.08, 1.13, -0.03], [-0.06, -0.05, 1.38]]}, {"site": "Y", "mean": 3.8, "tensor": [[4.13, -0.01, -0.1], [0.03, 4.02, -0.04], [0.19, -0.06, 3.25]]}, {"site": "Se", "mean": 2.59, "tensor": [[3.68, 0.02, 0.28], [-0.01, 2.8, -0.05], [0.08, 0, 1.3]]}, {"site": "Cl1", "mean": -1.16, "tensor": [[-0.94, 0.05, -0.02], [0.06, -0.89, 0], [-0.07, 0, -1.64]]}, {"site": "Cl2", "mean": -1.16, "tensor": [[-1.03, 0.04, -0.11], [0.02, -0.79, 0.12], [-0.03, 0.12, -1.66]]}, {"site": "O1", "mean": -1.84, "tensor": [[-2.12, -0.44, 0.53], [-0.76, -2.62, 0.48], [0.07, 0.05, -0.77]]}, {"site": "O2", "mean": -1.84, "tensor": [[-2.01, 0.47, 0.46], [0.73, -2.77, -0.47], [0.01, -0.03, -0.75]]}, {"site": "O3", "mean": -1.62, "tensor": [[-2.91, -0.05, -1.02], [0.01, -0.86, -0.01], [-0.2, -0.03, -1.1]]}], "infrared_active_frequencies_cm-1": [37, 53, 59, 73, 83, 99, 120, 138, 147, 186, 205, 224, 246, 252, 292, 324, 456, 493, 670, 781, 852], "permittivity_that_each_adds": [0.45, 0.26, 0.23, 0.41, 0.61, 0.25, 0.33, 0.01, 0.01, 0.32, 0.02, 0.05, 0.5, 0.4, 0.09, 0.08, 0.03, 0.14, 0.19, 0.1, 0.01], "other_optical_frequencies_cm-1": [37, 55, 61, 65, 73, 86, 96, 105, 109, 119, 129, 137, 197, 199, 238, 247, 263, 267, 385, 442, 495, 727, 777, 862], "highest_polar_longitudinal_frequency_cm-1": 861}, "ground_state": {"method": "r²SCAN", "program": "dft", "energy_above_hull_meV_per_atom": 0, "magnetic_order": "none"}, "notes_on_the_results": {"notes": ["Of the 4.47 that the ions add to the mean permittivity, 0.61 comes from the vibration at 83 cm⁻¹ (kinetic energy 48% Cl and 37% Rb), 0.50 from that at 246 cm⁻¹ (47% Y, 32% O and 12% Cl) and 0.45 from that at 37 cm⁻¹ (68% Rb and 10% Se). The polar vibrations' mean frequency, weighted by what each adds and taken over inverse squares, is 78 cm⁻¹.", "The lowest optical vibration's kinetic energy is 68% Rb and 10% Se, and the highest one's 92% O.", "The structure's symmetry forbids piezoelectricity."]}, "run_times": {"this_property": ["r²SCAN DFPT Γ-point phonons, permittivity and Born charges with their ground state (16 atoms, 30 k-points, further k-points of its own for the field's response): 38 s on 16 vCPUs (AMD EPYC)."]}}